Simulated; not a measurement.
{"formula": "C6H16Br4Cu2N2", "space_group": "P2_1/c", "property": "lattice thermal conductivity", "of": {"temperature_K": 300}, "method": {"name": "the phonons' Boltzmann equation with three-phonon, four-phonon and isotope scattering, and wave-like tunnelling between branches, on forces from r²SCAN+rVV10", "program": "The DFT code, phono3py 4.13 and FourPhonon 1.3, with our own scripts for the force constants", "known_error": "In our tests near 300 K, some in PBEsol, crystals that were too anharmonic for this method or had imaginary modes came out at 0.3 to 4 times the measured value."}, "notes": ["An element's sites are numbered in the order in which the structure lists them.", "Wavevectors q are in the reciprocal axes of the conventional cell.", "The remaining notes are on the crystal's structure and ground state.", "r²SCAN binds monovalent Cu in halides too weakly against divalent Cu and the metal, by 0.3 to 0.5 eV for each Cu atom in our tests against measurement. So it makes the real CuCl, CuBr and CuI unstable, and halides with less Cu too stable.", "r²SCAN+rVV10 puts Cu's and Ag's filled d levels too high, so such a compound's gap is typically 0.6 to 1.1 eV too narrow, and can close."], "caution": "Some of these results are doubtful; see the notes after them.", "values": {"conductivity_W_per_m_K": null}, "structure": {"cell": {"a": 8, "b": 7.673, "c": 11.877, "beta": 117.08}, "sites": [["N", "4e", 0.1717, 0.0918, 0.0377], ["H", "4e", 0.0127, 0.5996, 0.6546], ["H", "4e", 0.0571, 0.7481, 0.4871], ["H", "4e", 0.1089, 0.2109, 0.173], ["H", "4e", 0.1666, 0.6109, 0.2813], ["H", "4e", 0.2422, 0.2003, 0.0295], ["H", "4e", 0.2706, 0.0091, 0.1041], ["H", "4e", 0.3124, 0.0601, 0.8716], ["H", "4e", 0.3254, 0.6484, 0.4413], ["Cu", "4e", 0.4986, 0.5164, 0.1148], ["C", "4e", 0.0324, 0.1505, 0.0803], ["C", "4e", 0.0812, 0.0025, 0.9116], ["C", "4e", 0.231, 0.5523, 0.375], ["Br", "4e", 0.2198, 0.0418, 0.4166], ["Br", "4e", 0.4543, 0.7186, 0.7242]], "relaxed_in": "r²SCAN+rVV10", "starting_structure": "a measured one from the Crystallography Open Database"}, "ground_state": {"method": "r²SCAN+rVV10", "program": "dft", "energy_above_hull_meV_per_atom": 77, "magnetic_order": "none"}, "notes_on_the_results": {"notes": ["The conductivity isn't settled, since at 300 K the calculated widths of its phonons are on average 36.2% of their frequencies, counting none as over 100%, and we trust this perturbation theory only up to 8%. Without four-phonon scattering, whose calculated rates are unsure once they are so high, the mean width would be 19.4%. The fitted force constants give no imaginary phonon.", "Much of the heat would pass by tunnelling between modes, which this method overestimates in a crystal of weakly bound layers, chains or molecules. The solution itself came to 1.52 W/(m K), as a mean over directions. That and the figures below may be far off, and count as no values. In our tests, crystals that were too anharmonic mostly came out at 0.4 to 0.9 times their measured conductivities, but CuI at 4 times. The force constants were fitted to the forces in 70 randomly displaced supercells, with Born charges found by perturbation theory with r²SCAN.", "By direction, the solution came to 0.90 W/(m K) along a, 1.66 along b and 1.53 along c, and its principal values are 0.83, 1.66 and 2.06. The lowest lies 14° from a. The lowest isn't settled, since much of it is tunnelling between modes, which this method overestimates across weakly bound layers or chains.", "The heat capacity is 1.59 MJ/(m³ K). In displacements as large as classical thermal motion's, the cubic forces are 12% of the harmonic ones. The strongest bonds set that figure, which says little of a loosely held atom. Over all the modes, most of which carry little heat, the phonons' widths are on average 36.2% of their frequencies, and would be 19.4% without four-phonon scattering. Four-phonon collisions make 30% of the scattering of those that carry the heat.", "Half of the heat is carried by phonons below 28 cm⁻¹, and nine tenths below 108, in a spectrum that reaches 3200 and whose widest gap runs from 1574 to 3025. Half is carried by free paths of over 0.76 nm, in modes that hold 0.93% of the heat capacity. Half is carried by phonons that are faster than 1.3 km/s, and half by those that live longer than 0.62 ps. These medians follow whichever modes still carry the heat, so more scattering can raise them.", "By frequency, in steps of 20 cm⁻¹ from zero, the shares of the heat are 16, 48, 10, 9, 5, 3, 3 and 2%, with 4% above 160. By branch, counted from the lowest at each wavevector, the first 6 carry 11, 9, 11, 28, 3 and 3%, and the other 174 together 35%.", "These are the 8 modes with the largest shares of the heat on this mesh of 75 wavevectors, each with its number of equivalent wavevectors, its frequency, speed and lifetime, and their joint share: branch 4 at q = (1/5, 0, 0), ×2, 27 cm⁻¹, 2.7 km/s, 3.8 ps, 21.3%; branch 1 at q = (1/5, 0, −1/3), ×2, 15 cm⁻¹, 2.6 km/s, 0.78 ps, 4.5%; branch 2 at q = (1/5, 1/5, 0), ×4, 20 cm⁻¹, 1.4 km/s, 1.2 ps, 2.9%; branch 3 at q = (1/5, 1/5, 0), ×4, 27 cm⁻¹, 1.7 km/s, 0.76 ps, 2.7%; branch 1 at q = (0, 0, 1/3), ×2, 16 cm⁻¹, 2.2 km/s, 0.56 ps, 2.5%; branch 2 at q = (0, 0, 1/3), ×2, 19 cm⁻¹, 1.7 km/s, 0.80 ps, 1.9%; branch 4 at q = (2/5, 1/5, −2/3), ×4, 32 cm⁻¹, 1.1 km/s, 1.3 ps, 1.8%; branch 3 at q = (1/5, 0, −1/3), ×2, 21 cm⁻¹, 1.6 km/s, 0.78 ps, 1.7%. The modes nearest Γ also stand for the longer waves that the mesh misses, so their shares, and those of the lowest frequencies, depend on the mesh. The four-phonon rates are sampled at random, so the lifetime and share of a mode that is scattered mostly that way can be far off.", "It would be 3% higher without four-phonon scattering, the same with one isotope of each element, and the same by relaxation times, which treat every collision as resisting the flow. Tunnelling between modes gives 97% of it, or 1.5 W/(m K), which is left out of the shares of the heat above. In grains of 100 nm, whose walls scatter every phonon, it is 1.52 W/(m K), or 100% as much. That includes 1.5 W/(m K) of tunnelling, which was calculated again with the walls' scattering added to the modes' widths. Of the heat in those grains, tunnelling aside, half is carried below 28 cm⁻¹ and nine tenths below 110, and the lowest three branches carry 32%. Tunnelling isn't calculated again for the mean values without four-phonon scattering and with one isotope of each element, but is held at 1.5 W/(m K).", "By the fitted force constants, the lowest optical mode at Γ is 18 cm⁻¹, with 54% of its kinetic energy on Cu and 42% on Br (25% on Br1 and 17% on Br2); and the lowest mode of the waves that double the cell, at q = (1/2, 0, 0), is 19 cm⁻¹, with 51% of its kinetic energy on Cu and 43% on Br (25% on Br1 and 18% on Br2). Under 40 cm⁻¹ the fit can be off by tens of cm⁻¹, and can hide a weak instability. A mode can be low because its atoms are heavy, so these shares needn't show which atom is held most loosely.", "At 300 K its phonons are strongly damped. Heat then also shifts their frequencies, which is left out, and can change the value by a third or more. The widths and the four-phonon share may be too high, and the conductivity too low, since the crystal has stiff bonds, with phonons up to 3200 cm⁻¹, and where such bonds swing, as in a molecular ion, this method can overstate four-phonon scattering. Hydrogen's zero-point motion is large, and its effect on the force constants is left out. In our test, r²SCAN gave LiH 1.5 times its measured conductivity, and NaH 3 times a pressed pellet's.", "In its harmonic spectrum, by frozen waves, a mode at Γ or on the zone's boundary is too soft, beside the calculation's noise, to be sure of its frequency or that it's real."]}, "run_times": {"this_property": ["Drawing of randomly displaced supercells: 10 s on 4 vCPUs (AMD EPYC).", "r²SCAN+rVV10 single point, 74 runs: from 7 s (180 atoms, 2 k-points) to 83 s (300 atoms, 4 k-points) on 16 vCPUs, summing to 31 min.", "r²SCAN DFPT permittivity and Born charges with their ground state (60 atoms, 24 k-points, further k-points of its own for the field's response): 49 s on 16 vCPUs (AMD EPYC).", "phono3py and FourPhonon, phonon Boltzmann transport with three-phonon scattering and randomly sampled four-phonon processes, after a fit of force constants to given forces (60 atoms, 75 three-phonon q-points): 28 min on 32 vCPUs (AMD EPYC).", "Together these used 23 vCPU-hours."]}}